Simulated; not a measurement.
{"molecule": "W(CO)5(PMe3)", "what": "How pentacarbonyl(trimethylphosphine)tungsten ionises, takes up an electron and breaks into ions, in the gas", "formula": "C8H9O5PW", "ligands": {"CO": "carbonyl", "PMe3": "trimethylphosphine"}, "about": "Each species is calculated as one molecule in vacuum, in its lowest form found. Molecules are chosen to fill series, and some have never been made.", "series": ["The ions of W(CO)5L (L neutral), in the gas", "Ions by the loss of CO from W(CO)5L (L neutral), in the gas", "Ions by the loss of L from W(CO)5L (L neutral), in the gas"], "method": {"program": "PySCF 2.15.1, with density fitting. Our own code converges most of its orbitals, by direct minimisation, moves the atoms, and does some of its sums in a faster order.", "structures": "Relaxed in ωB97X-D3(BJ) and def2-TZVP (def2-SVP on C and H past 12 atoms), with core potentials beyond Kr, and with diffuse s and p functions for an anion. Differences of its forces gave the harmonic vibrations. Hirshfeld's charges and spins rest on spherical, spin-restricted Hartree–Fock atoms in their ground configurations, with fractional fillings.", "search": "A neutral's shapes, conformers and spins were searched with the learned potential OrbMol-v2, and then with DFT. Each ion was relaxed in its likely spins, first in def2-SVP, from the neutral's structure, from forms that the potential proposed and, with up to 8 atoms, from stretched and bent ones. It's the lowest form that any start reached, even if its bonds changed. Other isomers weren't searched for, and may lie lower.", "energies": "Differences of single points on those structures, with all electrons and scalar relativity (X2C), in x2c-TZVPPall with diffuse s, p and d functions (on H, x2c-TZVPall with a diffuse s). Each electronic state is the lowest found in ωB97X-D3(BJ), and the other methods start from it. Open shells are unrestricted, and so is a singlet where that was found to lower it. The main method is ωB97M-V, whose VV10 term is added after convergence, and B2GP-PLYP is a double hybrid. Each species has the spin that is lowest in ωB97M-V, unless all three other functionals put another lower. PBE0, and r²SCAN more so, tend to spread a hole or an extra electron too widely, which makes such ions too stable. An anion counts only if it holds its electron, in ωB97M-V and at its own structure, since the energy of one that doesn't depends on the basis.", "shared_terms": "Every method's value includes the same spin–orbit shift, from two-component X2C with Boettger's screening, in a split-valence basis, with 30% exact and 70% non-collinear Slater exchange, whose spin part is scaled where a transition metal's spin would otherwise change. In tests that scaling itself lowered a state by up to 0.14 eV (2% of an ionisation energy), and which states had it isn't recorded. The shift can also miss much of a degenerate level's lowering, which matters most in small radicals of heavy metals. Adiabatic values and thresholds are for 0 K, with the same unscaled zero-point energies. Vertical ones have none. An affinity is positive where the anion lies below the neutral.", "neutrals_whose_search_was_refined_in_PBE0-D3(BJ)_in_dft": ["W(CO)5(PMe3)", "W(CO)4(PMe3)", "CO", "W(CO)5", "PMe3"]}, "checks_against_measurements": ["On 24 measured vertical ionisation energies of transition metals' compounds (d⁰ and d¹⁰ halides and oxides, metallocenes and two carbonyls), ωB97M-V is off by a mean of 0.22 eV (2.3%), which passes the limit of 5% that was set beforehand, as do its trends. It had no case like this one, so this counts as unchecked.", "On 23 measured adiabatic ionisation energies of transition metals' compounds (small oxides, carbonyls, Cp compounds and three monofluorides), ωB97M-V is off by a mean of 0.22 eV (2.9%), which passes the limit of 5% that was set beforehand, as do its trends. It had no case like this one, so this counts as unchecked.", "On 36 measured adiabatic electron affinities of transition metals' compounds (mostly oxides and carbonyls, with only two halides), ωB97M-V is off by a mean of 0.20 eV (9.8%), which passes the limit of 12% that was set beforehand, as do its trends. It had no case like this one, so this counts as unchecked.", "On 14 measured vertical detachment energies (two thirds of them of metal halides' closed-shell anions), ωB97M-V is off by a mean of 0.13 eV (2.7%), but that is too few to judge. It gave no value for 1 more. Its mean signed error is -2.0%, and its largest is 0.22 eV. Its differences between related molecules are 17% off, and 5 of the 5 that are clearly not zero have the right sign. The other methods' mean errors are PBE0-D3(BJ) 11.1% on 14, r²SCAN-D4 15.0% on 14, B2GP-PLYP-D3(BJ) 5.4% on 14, CCSD(T) 1.2% on 14.", "On 16 measured thresholds of dissociative ionisation (of halomethanes, three hydrides and three carbonyls), ωB97M-V is off by a mean of 0.25 eV (2.1%), which passes the limit of 3% that was set beforehand, as do its trends. It had no case like this one, so this counts as unchecked.", "Vertical affinities and the other thresholds have no check of their own."], "check_of_the_search": "120 of these molecules, of up to 25 atoms, were drawn at random and calculated again from other starts, with twice the search. Of 63 main-group ones, 59 kept their ionisation energies and adiabatic affinity within 0.05 eV (about 0.5% of an ionisation energy), and in 1 a value changed by over 0.2 eV or only one search found the ion. Of 57 with a transition metal, 54 kept their ionisation energies and adiabatic affinity within 0.05 eV (about 0.5% of an ionisation energy), and in none a value changed by over 0.2 eV or only one search found the ion.", "check_in_a_second_code": "Psi4 1.11 repeated ωB97M-V's single points for 56 small molecules drawn at random, from its own first guess and with no search for the electronic state. Of 99 adiabatic ionisation energies and affinities, 88 agree within 0.02 eV (about 0.2% of an ionisation energy, or 1% of an affinity), and 9 differ by over 0.1 eV. In 8 of those Psi4's total energies are the higher, as they would be if it stopped in a higher state. The median difference is 0.3 meV. ", "doubts": ["Some of these results are doubtful; see the notes after them."], "ionisation": {"vertical_ionisation_energy": {"eV": {"ωB97M-V": 7.38, "PBE0-D3(BJ)": 7.66, "r²SCAN-D4": 7.74, "B2GP-PLYP-D3(BJ)": 7.74}, "agreement": "They agree on its sign, and span 0.36 eV (5% of ωB97M-V's).", "of_which_eV": {"spin–orbit": -0.09}}, "adiabatic_ionisation_energy": {"eV": {"ωB97M-V": 7.16, "PBE0-D3(BJ)": 7.52, "r²SCAN-D4": 7.66, "B2GP-PLYP-D3(BJ)": 7.62}, "agreement": "They agree on its sign, and span 0.50 eV (7% of ωB97M-V's).", "of_which_eV": {"zero-point": -0.02, "spin–orbit": -0.02}}, "the_ion's_relaxation_from_the_neutral's_structure_in_ωB97M-V_eV": -0.26, "the_orbital_that_is_emptied_in_ωB97M-V": {"percent_on": {"W 5d": 63, "O 2p": 18, "C 2p": 15}, "rms_radius_Å": 2.0, "without_that_electron_it_is_a": "doublet"}}, "attachment": {"adiabatic_electron_affinity": {"eV": {"ωB97M-V": 0.01, "PBE0-D3(BJ)": 0.32, "r²SCAN-D4": 0.51, "B2GP-PLYP-D3(BJ)": 0.08}, "agreement": "They leave its sign open, as one is within 0.05 eV of zero, and span 0.50 eV.", "of_which_eV": {"zero-point": 0.12, "spin–orbit": 0.01}}, "anion's_vertical_detachment_energy": {"eV": {"ωB97M-V": 0.09, "PBE0-D3(BJ)": 0.38, "r²SCAN-D4": 0.47, "B2GP-PLYP-D3(BJ)": 0.08}, "agreement": "They agree on its sign, and span 0.39 eV (433% of ωB97M-V's).", "of_which_eV": {"spin–orbit": 0.0}}, "the_extra_electron's_orbital_in_the_relaxed_anion_in_ωB97M-V": {"percent_on": {"C 2p": 57, "O 2p": 24, "P 3s": 6, "beyond the free atoms' filled and partly filled shells": 9}, "rms_radius_Å": 3.0, "without_that_electron_it_is_a": "singlet"}, "notes": ["At the neutral's structure, W(CO)5(PMe3)⁻ isn't bound in these calculations, so no vertical affinity is given.", "With its dipole of 5.4 D in ωB97M-V, the neutral may hold an electron very weakly at its own structure, farther out than these bases reach."]}, "breaking": {"a_threshold_is": "The least energy that an electron has to bring, for two parts at rest in their lowest forms. An ion can appear later than that, since no barrier or rate of breaking is calculated, and attachment happens only at the molecule's resonances, which aren't calculated either. A negative threshold means that the step gives out energy. To break a bond into neutrals or an ion pair, an electron usually has to excite the molecule first, which can take several eV more than the energy given. Only the breaks that are listed were calculated, and another, such as one within a ligand or the loss of H2 or HX, may need less.", "breaks": [{"parts": [{"species": "W(CO)4(PMe3)", "name": "tetracarbonyl(trimethylphosphine)tungsten", "spins": {"W(CO)4(PMe3)": "singlet", "W(CO)4(PMe3)⁺": "doublet", "W(CO)4(PMe3)⁻": "doublet"}, "in_ωB97M-V_eV": {"adiabatic ionisation energy": 6.97, "adiabatic electron affinity": 1.52}}, {"species": "CO", "name": "carbon monoxide", "spins": {"CO": "singlet", "CO⁺": "doublet"}, "in_ωB97M-V_eV": {"adiabatic ionisation energy": 14.21}, "notes": ["No form of CO⁻ was found that holds its electron and lies less than 1 eV above CO, in ωB97X-D3(BJ) and without zero-point energy."]}], "thresholds": [{"bond dissociation energy at 0 K": "W(CO)5(PMe3) → W(CO)4(PMe3) + CO", "eV": {"ωB97M-V": 1.93, "PBE0-D3(BJ)": 2.11, "r²SCAN-D4": 2.14, "B2GP-PLYP-D3(BJ)": 2.1}, "agreement": "They agree on its sign, and span 0.21 eV (11% of ωB97M-V's).", "of_which_eV": {"zero-point": -0.09, "spin–orbit": -0.02}}, {"dissociative ionisation": "e⁻ + W(CO)5(PMe3) → W(CO)4(PMe3)⁺ + CO + 2 e⁻", "eV": {"ωB97M-V": 8.9, "PBE0-D3(BJ)": 9.4, "r²SCAN-D4": 9.56, "B2GP-PLYP-D3(BJ)": 9.51}, "agreement": "They agree on its sign, and span 0.66 eV (7% of ωB97M-V's).", "of_which_eV": {"zero-point": -0.12, "spin–orbit": -0.04}, "dissociation_energy_of_W(CO)5(PMe3)⁺_into_these_in_ωB97M-V_eV": 1.74}, {"dissociative ionisation": "e⁻ + W(CO)5(PMe3) → W(CO)4(PMe3) + CO⁺ + 2 e⁻", "eV": {"ωB97M-V": 16.15, "PBE0-D3(BJ)": 16.09, "r²SCAN-D4": 15.97, "B2GP-PLYP-D3(BJ)": 16.13}, "agreement": "They agree on its sign, and span 0.18 eV (1% of ωB97M-V's).", "of_which_eV": {"zero-point": -0.09, "spin–orbit": -0.02}, "dissociation_energy_of_W(CO)5(PMe3)⁺_into_these_in_ωB97M-V_eV": 8.99}, {"dissociative attachment": "e⁻ + W(CO)5(PMe3) → W(CO)4(PMe3)⁻ + CO", "eV": {"ωB97M-V": 0.42, "PBE0-D3(BJ)": 0.47, "r²SCAN-D4": 0.38, "B2GP-PLYP-D3(BJ)": 0.54}, "agreement": "They agree on its sign, and span 0.16 eV (38% of ωB97M-V's).", "of_which_eV": {"zero-point": -0.14, "spin–orbit": 0.0}, "dissociation_energy_of_W(CO)5(PMe3)⁻_into_these_in_ωB97M-V_eV": 0.43}, {"ion pair": "e⁻ + W(CO)5(PMe3) → W(CO)4(PMe3)⁻ + CO⁺ + e⁻", "eV": {"ωB97M-V": 14.63, "PBE0-D3(BJ)": 14.45, "r²SCAN-D4": 14.21, "B2GP-PLYP-D3(BJ)": 14.56}, "agreement": "They agree on its sign, and span 0.42 eV (3% of ωB97M-V's).", "of_which_eV": {"zero-point": -0.13, "spin–orbit": 0.0}}]}, {"parts": [{"species": "W(CO)5", "name": "pentacarbonyltungsten", "spins": {"W(CO)5": "singlet", "W(CO)5⁺": "doublet", "W(CO)5⁻": "doublet"}, "in_ωB97M-V_eV": {"adiabatic ionisation energy": 7.9, "adiabatic electron affinity": 2.07}}, {"species": "PMe3", "name": "trimethylphosphine", "spins": {"PMe3": "singlet", "PMe3⁺": "doublet"}, "in_ωB97M-V_eV": {"adiabatic ionisation energy": 7.79}, "notes": ["No form of PMe3⁻ was found that holds its electron and lies less than 1 eV above PMe3, in ωB97X-D3(BJ) and without zero-point energy."]}], "thresholds": [{"bond dissociation energy at 0 K": "W(CO)5(PMe3) → W(CO)5 + PMe3", "eV": {"ωB97M-V": 2.27, "PBE0-D3(BJ)": 2.38, "r²SCAN-D4": 2.3, "B2GP-PLYP-D3(BJ)": 2.56}, "agreement": "They agree on its sign, and span 0.29 eV (13% of ωB97M-V's).", "of_which_eV": {"zero-point": -0.07, "spin–orbit": -0.02}}, {"dissociative ionisation": "e⁻ + W(CO)5(PMe3) → W(CO)5⁺ + PMe3 + 2 e⁻", "eV": {"ωB97M-V": 10.17, "PBE0-D3(BJ)": 10.73, "r²SCAN-D4": 10.82, "B2GP-PLYP-D3(BJ)": 10.95}, "agreement": "They agree on its sign, and span 0.78 eV (8% of ωB97M-V's).", "of_which_eV": {"zero-point": -0.1, "spin–orbit": -0.05}, "dissociation_energy_of_W(CO)5(PMe3)⁺_into_these_in_ωB97M-V_eV": 3.0}, {"dissociative ionisation": "e⁻ + W(CO)5(PMe3) → W(CO)5 + PMe3⁺ + 2 e⁻", "eV": {"ωB97M-V": 10.06, "PBE0-D3(BJ)": 9.96, "r²SCAN-D4": 9.81, "B2GP-PLYP-D3(BJ)": 10.24}, "agreement": "They agree on its sign, and span 0.43 eV (4% of ωB97M-V's).", "of_which_eV": {"zero-point": -0.08, "spin–orbit": -0.02}, "dissociation_energy_of_W(CO)5(PMe3)⁺_into_these_in_ωB97M-V_eV": 2.89}, {"dissociative attachment": "e⁻ + W(CO)5(PMe3) → W(CO)5⁻ + PMe3", "eV": {"ωB97M-V": 0.19, "PBE0-D3(BJ)": 0.12, "r²SCAN-D4": -0.09, "B2GP-PLYP-D3(BJ)": 0.4}, "agreement": "They disagree on its sign, and span 0.49 eV (258% of ωB97M-V's).", "of_which_eV": {"zero-point": -0.1, "spin–orbit": -0.01}, "dissociation_energy_of_W(CO)5(PMe3)⁻_into_these_in_ωB97M-V_eV": 0.2}, {"ion pair": "e⁻ + W(CO)5(PMe3) → W(CO)5⁻ + PMe3⁺ + e⁻", "eV": {"ωB97M-V": 7.99, "PBE0-D3(BJ)": 7.7, "r²SCAN-D4": 7.42, "B2GP-PLYP-D3(BJ)": 8.08}, "agreement": "They agree on its sign, and span 0.66 eV (8% of ωB97M-V's).", "of_which_eV": {"zero-point": -0.12, "spin–orbit": -0.01}}]}], "notes": ["In ωB97M-V the lowest dissociative ionisation here is e⁻ + W(CO)5(PMe3) → W(CO)4(PMe3)⁺ + CO + 2 e⁻, at 8.90 eV. It's the lowest in the other methods too.", "In ωB97M-V the lowest dissociative attachment here is e⁻ + W(CO)5(PMe3) → W(CO)5⁻ + PMe3, at 0.19 eV. It's the lowest in the other methods too."]}, "structures": [{"species": "W(CO)5(PMe3)", "spin": "singlet", "in_ωB97X-D3(BJ)": {"parts": [{"part": "W", "count": 1, "Hirshfeld_charge_e": -0.05}, {"part": "CO", "count": 4, "distances_Å": {"W–C": 2.052}, "Hirshfeld_charge_e": -0.04}, {"part": "CO", "count": 1, "distances_Å": {"W–C": 2.031}, "Hirshfeld_charge_e": -0.07}, {"part": "PMe3", "count": 1, "distances_Å": {"W–P": 2.471}, "Hirshfeld_charge_e": 0.27}], "angles_degrees": {"C–W–C": [90, 91, 92, 176, 178], "C–W–P": [86, 89, 90, 178]}, "zero_point_energy_eV": 4.288, "atoms_Å": "W 0.000 0.000 0.000; C -0.031 1.188 1.673; O -0.073 1.850 2.608; C -0.025 -1.200 -1.665; O -0.055 -1.871 -2.594; C 2.025 -0.133 0.097; O 3.169 -0.205 0.148; C 0.097 1.663 -1.193; O 0.104 2.596 -1.861; C -0.225 -1.660 1.189; O -0.386 -2.583 1.849; C -3.450 -0.953 0.822; P -2.456 0.221 -0.151; C -3.156 0.045 -1.822; C -3.121 1.833 0.377; H -3.215 -1.979 0.503; H -4.528 -0.771 0.697; H -3.185 -0.858 1.885; H -2.692 0.788 -2.487; H -2.923 -0.956 -2.213; H -4.247 0.190 -1.820; H -2.860 2.008 1.431; H -4.214 1.876 0.261; H -2.660 2.629 -0.226"}}, {"species": "W(CO)5(PMe3)⁺", "spin": "doublet", "⟨S²⟩_in_ωB97M-V": 0.75, "starts_relaxed": {"by the learned potential": 28, "by DFT": 2}, "in_ωB97X-D3(BJ)": {"parts": [{"part": "W", "count": 1, "Hirshfeld_charge_e": 0.09, "Hirshfeld_spin": 0.63}, {"part": "CO", "count": 4, "distances_Å": {"W–C": 2.093}, "Hirshfeld_charge_e": 0.09, "Hirshfeld_spin": 0.06}, {"part": "CO", "count": 1, "distances_Å": {"W–C": 2.103}, "Hirshfeld_charge_e": 0.11, "Hirshfeld_spin": 0.12}, {"part": "PMe3", "count": 1, "distances_Å": {"W–P": 2.517}, "Hirshfeld_charge_e": 0.46, "Hirshfeld_spin": 0.05}], "angles_degrees": {"C–W–C": [84, 89, 94, 95, 97, 177], "C–W–P": [87, 90, 174]}, "zero_point_energy_eV": 4.263, "atoms_Å": "W 0.000 0.000 0.000; C 0.029 1.502 1.457; O 0.014 2.329 2.231; C -0.146 -1.501 -1.441; O -0.260 -2.329 -2.208; C 2.094 -0.181 -0.067; O 3.221 -0.278 -0.123; C 0.119 1.600 -1.332; O 0.149 2.488 -2.037; C -0.240 -1.579 1.353; O -0.401 -2.440 2.071; C -3.447 -1.128 0.576; P -2.501 0.227 -0.166; C -3.062 0.283 -1.890; C -3.186 1.730 0.580; H -3.154 -2.083 0.115; H -4.526 -0.972 0.424; H -3.245 -1.181 1.655; H -2.604 1.135 -2.412; H -2.781 -0.643 -2.411; H -4.156 0.392 -1.924; H -2.981 1.740 1.661; H -4.274 1.776 0.424; H -2.720 2.617 0.126"}}, {"species": "W(CO)5(PMe3)⁻", "spin": "doublet", "⟨S²⟩_in_ωB97M-V": 0.77, "spins_relaxed": ["doublet", "quartet"], "starts_relaxed": {"by the learned potential": 22, "by DFT": 3}, "in_ωB97X-D3(BJ)": {"parts": [{"part": "W", "count": 1, "Hirshfeld_charge_e": -0.05, "Hirshfeld_spin": -0.02}, {"part": "CO", "count": 4, "distances_Å": {"W–C": 2.042}, "Hirshfeld_charge_e": -0.24, "Hirshfeld_spin": 0.24}, {"part": "CO", "count": 1, "distances_Å": {"W–C": 2.008}, "Hirshfeld_charge_e": -0.15, "Hirshfeld_spin": -0.03}, {"part": "PMe3", "count": 1, "distances_Å": {"W–P": 2.548}, "Hirshfeld_charge_e": 0.13, "Hirshfeld_spin": 0.12}], "angles_degrees": {"C–W–C": [90, 92, 176, 177], "C–W–P": [87, 88, 89, 179]}, "zero_point_energy_eV": 4.167, "atoms_Å": "W 0.000 0.000 0.000; C 1.514 -0.493 1.279; O 2.376 -0.776 2.019; C 0.225 1.971 0.490; O 0.348 3.099 0.772; C -1.595 0.486 -1.181; O -2.513 0.765 -1.849; C -0.309 -1.976 -0.412; O -0.492 -3.108 -0.644; C 1.277 0.178 -1.538; O 2.017 0.278 -2.423; C -1.430 -1.843 2.888; P -1.580 -0.263 1.981; C -3.377 -0.193 1.645; C -1.399 0.957 3.330; H -1.627 -2.669 2.189; H -2.120 -1.907 3.746; H -0.392 -1.943 3.238; H -3.611 0.779 1.187; H -3.623 -0.973 0.908; H -3.986 -0.334 2.553; H -0.359 0.924 3.687; H -2.087 0.767 4.171; H -1.578 1.963 2.922"}}], "notes_on_the_results": {"doubts": ["ωB97M-V lies 0.56 eV outside the other functionals' range for e⁻ + W(CO)5(PMe3) → W(CO)5⁺ + PMe3 + 2 e⁻ (and over 0.3 eV for the adiabatic ionisation energy and 1 more threshold), so the main value is unsure. In smaller compounds of transition metals where it did so, CCSD(T) usually lay towards the others.", "W(CO)5(PMe3)⁻ holds its electron so weakly that more diffuse functions might bind it markedly more."]}, "run_times": ["ωB97X-D3(BJ) relaxations of a neutral species, with its vibrations, and its single points in four functionals and with spin–orbit coupling, and its ions at that structure, its Hartree–Fock orbitals and its dipole in small fields, in PySCF, 3 runs (11 to 24 atoms): 2,077 to 4,198 s each on 16 vCPUs (AMD EPYC).", "search over the ions' shapes, conformers and spins, with the learned potential OrbMol-v2, 4 runs (11 to 24 atoms): 29 to 233 s each on 4 vCPUs (AMD EPYC).", "ωB97X-D3(BJ) relaxations of a cation, with its vibrations, and its single points in four functionals and with spin–orbit coupling, in PySCF, 3 runs (11 to 24 atoms): 1,830 to 5,292 s each on 16 vCPUs (AMD EPYC, Intel Xeon).", "ωB97X-D3(BJ) relaxations of an anion, with its vibrations, and its single points in four functionals and with spin–orbit coupling, in PySCF, 3 runs (11 to 24 atoms): 1,757 to 7,678 s each on 16 vCPUs (AMD EPYC).", "ωB97X-D3(BJ) relaxations of a neutral species, with its vibrations, and its single points in four functionals and with spin–orbit coupling, and its ions at that structure, its Hartree–Fock orbitals and its dipole in small fields, in PySCF, 2 runs (2 to 13 atoms): 21 to 248 s each on 4 vCPUs (AMD EPYC).", "ωB97X-D3(BJ) relaxations of a cation, with its vibrations, and its single points in four functionals and with spin–orbit coupling, in PySCF, 2 runs (2 to 13 atoms): 26 to 298 s each on 4 vCPUs (AMD EPYC).", "ωB97X-D3(BJ) relaxations of an anion, in PySCF, 2 runs (2 to 13 atoms): 14 to 48 s each on 4 vCPUs (AMD EPYC)."]}